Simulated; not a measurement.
{"formula": "SrCaSi", "space_group": "P-62m", "property": "band gap", "method": {"name": "HSE06, without phonons or spin–orbit coupling, but for the values that name the coupling", "program": "dft", "known_error": "In our tests on 27 semiconductors to which it gave under 1 eV, HSE06 missed the measured gap by 0.2 eV on average."}, "notes": ["The change that spin–orbit coupling makes to the gap is from HSE06 made self-consistent with it."], "caution": "Some of these results are doubtful; see the notes after them.", "structure": {"cell": {"a": 8.069, "c": 4.841}, "sites": [["Sr", "3f", 0.4188, 0, 0], ["Ca", "3g", 0.7434, 0, 0.5], ["Si", "1a", 0, 0, 0], ["Si", "2d", "1/3", "2/3", 0.5]], "relaxed_in": "r²SCAN", "starting_structure": "a calculated one from the Open Quantum Materials Database"}, "values": {"band_gap_eV": 0.24, "gap_type": "direct", "valence_top_at": "Γ", "conduction_bottom_at": "Γ", "least_direct_gap_eV": 0.24, "band_gap_with_spin_orbit_eV": 0.24, "least_direct_gap_with_spin_orbit_eV": 0.24}, "ground_state": {"method": "r²SCAN", "program": "dft", "energy_above_hull_meV_per_atom": 41, "band_gap_eV": 0.0, "magnetic_order": "none"}, "notes_on_the_results": {"notes": ["In so narrow a gap the coupling may have inverted the bands, which this calculation doesn't check.", "The remaining notes are on the crystal's structure and ground state.", "The crystal lies 41 meV per atom above another structure of this formula, a measured one (COD 1528697) in space group Pnma.", "The ground state's bands, in r²SCAN, touch or overlap only slightly, and that functional can close a real gap."]}, "run_times": {"this_property": ["HSE06 single point with band energies, 6 runs (9 atoms): from 19 s (45 k-points, bands at 3 k-points) to 96 s (96 k-points, bands at 3 k-points) on 16 vCPUs (Intel Xeon), summing to 4.2 min.", "r²SCAN+SOC single point with band energies (9 atoms, 112 k-points, with a search for the band edges over many further k-points): 13 s on 16 vCPUs (Intel Xeon).", "HSE06+SOC single point (9 atoms, 45 k-points): 86 s on 16 vCPUs (Intel Xeon).", "HSE06+SOC single point with band energies, 2 runs (9 atoms, 45 k-points, bands at 3 k-points): 4.6 to 6.0 min each on 16 vCPUs (Intel Xeon).", "Together these used 4.4 vCPU-hours."]}}